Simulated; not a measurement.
{"formula": "Ba2AsSe3Br", "space_group": "Pnma", "property": "point defect", "of": {"defect": "Se vacancy", "site": ["Se", "8d", 0.209, 0.0017, 0.4175]}, "method": {"name": "r²SCAN+rVV10 supercell at one k-point, searched from several starting structures in PBEsol, corrected for its size, and set against HSE06's band edges", "program": "VASP 6.6.1, with our DFT code for the band edges and the permittivity, and pydefect 0.10.1 for the correction", "known_error": "Seven anion vacancies' levels were 0.6 eV from measured ones on average; formation energies were 0.5 eV off for Schottky and Frenkel pairs, nearly all in halides, and a like calculation of neutral oxygen vacancies was 0.8 eV off."}, "notes": ["Charges from +2 to 0 were calculated, in a supercell of 56 atoms whose images lie 12.3 Å apart. There, at one mean-value k-point, away from Γ, VASP relaxed seven defect structures with PBEsol, and then, with r²SCAN+rVV10, the best at each charge that the defect held. A relaxation stops, often at its first step in the second functional, once it is predicted to gain under 4 meV more in the first or 8 meV in the second, and that gain is counted. One that runs out of steps may have up to 50 meV left. The size correction (after Kumagai and Oba) uses a static permittivity of 9 to 25 by axis. Of two sites it is on the one that is lowest at a charge of +2, by 0.83 eV in PBEsol. Its other charges were started only there, and on another site its levels may differ.", "The remaining notes are on the crystal's structure and ground state.", "The gap in r²SCAN+rVV10 is typically 20 to 30% too narrow, by our tests."], "caution": "Some of these results are doubtful; see the notes after them.", "structure": {"cell": {"a": 12.281, "b": 7.091, "c": 9.993}, "sites": [["Ba", "4c", 0.1291, 0.25, 0.1421], ["Ba", "4c", 0.1592, 0.25, 0.6901], ["As", "4c", 0.4117, 0.25, 0.9715], ["Se", "4c", 0.395, 0.25, 0.2089], ["Se", "8d", 0.209, 0.0017, 0.4175], ["Br", "4c", 0.4479, 0.25, 0.6081]], "relaxed_in": "r²SCAN+rVV10", "starting_structure": "a calculated one from the Open Quantum Materials Database"}, "values": {"host_band_gap_eV": 2.59, "stable_charges": [2, 1, 0], "further_charges_may_be_stable": true, "transition_levels": [{"charges": "+2/+1", "above_valence_band_eV": 0.59, "below_conduction_band_eV": 2.0}, {"charges": "+1/0", "above_valence_band_eV": 0.92, "below_conduction_band_eV": 1.67}], "formation_energy_with_fermi_level_at_valence_band_top_eV": {"+2": -0.28, "+1": 0.31, "0": 1.24}, "formation_energy_with_fermi_level_in_mid_gap_eV": 1.24, "growth_for_these_energies": {"favours_the_defect": "most", "chemical_potentials_from_elements_at_0_K_eV": {"Se": -0.52}, "in_equilibrium_with": ["elemental As", "solid BaBr₂ from the Materials Project", "solid BaSe from the Materials Project"]}, "opposite_growth": {"chemical_potentials_from_elements_at_0_K_eV": {"Se": -0.06}, "in_equilibrium_with": ["solid BaBr₂ from the Materials Project", "solid Ba₂As₂Se₅ from the Materials Project", "solid BaSe₃ from the Materials Project"], "adds_to_formation_energy_eV": 0.46}, "unpaired_electrons": {"+2": 0, "+1": 1, "0": 0}, "capture_of_a_carrier": {"charge_before": 1, "captures": "electron", "zero_phonon_line_eV": 1.67, "relaxation_energy_eV": 0.52, "mean_phonon_energy_meV": 19, "huang_rhys_factor": 27.7, "classical_barrier_to_nonradiative_capture_eV": 0.63, "emission_peak_if_radiative_eV": 1.15, "emission_width_at_300_K_eV": 0.39}}, "ground_state": {"method": "r²SCAN+rVV10", "program": "our DFT code", "energy_above_hull_meV_per_atom": 0, "magnetic_order": "none"}, "notes_on_the_results": {"notes": ["Aligned by the mean electrostatic potential, HSE06's valence-band top lies 0.31 eV below r²SCAN+rVV10's, and its conduction-band bottom 0.24 eV above r²SCAN+rVV10's, whose gap is 2.04 eV with the supercell's settings. Unless it is said below, a deep level stays put while those edges move, so its depth changes by that edge's shift.", "At a charge of +2, one Se atom nearby moves 1.2 Å towards the site, and then has 2 As at 2.45 to 2.54 Å and 2 Ba at 3.35 to 3.46 Å. At a charge of +1, with one unpaired electron and 56% of the atoms' spin on one As, its nearest As (at first 2.38 Å away) moves about 0.3 Å inwards. At a charge of 0, its nearest As (at first 2.38 Å away) moves about 0.65 Å inwards.", "At a charge of +1 the defect can capture an electron from the conduction-band bottom, which frees 1.67 eV. The atoms then move, by 6.2 amu^½ Å in mass-weighted distance, and give 0.52 eV to phonons, so the emission peaks at 1.15 eV. Of that relaxation, 0.19 eV is the correction for the cell's size, mostly for the ions' polarisation beyond it. The motion and its forces are only those within the cell. By the forces that set off that motion, the phonons' mean energy is 19 meV, and so the Huang–Rhys factor is 28. That makes the band 0.23 eV wide at half its height in the cold, and 0.39 eV at 300 K. The two states' parabolas cross 0.63 eV up, which is the classical barrier to capture without light. Any error in HSE06's gap passes into these energies. Stiff modes rule the phonons' mean energy, so the Huang–Rhys factor is a lower bound. In our tests in GaN, this method's emission peaks were 0.15 to 0.9 eV too low.", "At a charge of +1 at least one starting structure didn't settle, or rearranged the whole cell, and is left out. No run was made at a negative charge, since the search stops where PBEsol shows no level of the defect's own for more electrons, so such a state isn't ruled out.", "Br₂ is taken as no richer than at 1000 K and 1 bar, and all else is at 0 K. With the Fermi level less than 0.14 eV above the valence-band top its energy is below zero, so it would form until it had pushed the Fermi level back.", "Only the nearest neighbours are listed, so longer bonds may be left out. HSE06 often makes so wide a gap too narrow, by a few tenths of an eV or, in the widest, by over 2 eV, so levels may lie further from one edge or both than is given, and one just inside the true gap may be missed. The edges' error also passes into the formation energies of charged states, and of those with a shallow or localised carrier."]}, "run_times": {"this_property": ["Our DFT code, r²SCAN single point (28 atoms, 12 k-points): 19 s on 4 vCPUs (Intel Xeon).", "Our DFT code, r²SCAN single point (28 atoms, 54 k-points): 11 s on 16 vCPUs (AMD EPYC).", "Our DFT code, r²SCAN single point with band energies, 3 runs (28 atoms): from 14 s (24 k-points, bands at 4 k-points) to 52 s (12 k-points, bands at 49 k-points) on 16 vCPUs (Intel Xeon), summing to 99 s.", "Our DFT code, HSE06 single point with band energies (28 atoms, 12 k-points, bands at 3 k-points): 6.1 min on 32 vCPUs (Intel Xeon).", "Our DFT code, r²SCAN DFPT Γ-point phonons, permittivity and Born charges with their ground state (28 atoms, 24 k-points, 72-point k-mesh for the density and further k-points of its own for the field's response): 9.6 min on 16 vCPUs (Intel Xeon).", "Our DFT code, r²SCAN DFPT Γ-point phonons with their ground state (28 atoms, 72 k-points): 7.7 min on 16 vCPUs (Intel Xeon).", "pydefect, finite-size charge corrections, 8 runs: 2 to 4 s each on 4 vCPUs (AMD EPYC), summing to 25 s.", "Its runs, timed or not, include those on the perfect crystal, and any on an element, but not those behind its hull of competing phases."]}}